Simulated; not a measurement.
{"formula": "C4H8N2NiO6", "space_group": "P2_1/c", "property": "electric field gradients and quadrupole couplings", "method": {"name": "r²SCAN+U+rVV10 (U = 2.4 eV on Ni)", "program": "our DFT code", "known_error": "In our tests on 74 crystals, none a known magnet or with a U, 83 quadrupole couplings lay typically 10% from the measured ones, but small ones can be far off, and in four salts with nearly degenerate d orbitals Fe's Mössbauer splittings were mostly 1.6 to 3 times too large."}, "notes": ["The gradients are for atoms at rest. Vzz is the tensor's principal value of largest size. A coupling is the size of eQVzz/h, for the isotope's tabulated quadrupole moment Q (Stone, IAEA, INDC(NDS)-0833, 2021). A site's number counts its element's sites in the structure's order.", "The gradient at Ni is less sure than the known error says. In our repeats of gradients over 0.3 × 10²¹ V/m² that passed our other checks, our DFT code's and VASP's sizes differed by over a quarter at 17 of 48 sites of Ni and 12 of 44 of Ir, against 4% of all others.", "The gradients are those of the magnetic state, whose order, uneven filling of the orbitals or slight distortion can give a site a gradient or an asymmetry that the structure's symmetry forbids. Where it makes a site's atoms differ, the largest is given. An NQR line leaves out the hyperfine field of that order, which would split it.", "Our tests had no ²H, and no ¹⁴N in a molecule. Where water or a CH₃, NH₃ or NH₄ group turns, a measured coupling is an average, and can be far smaller.", "The remaining notes are on the crystal's structure and ground state.", "In our tests on oxides of divalent Mn or Ni, the gap in r²SCAN with a U was mostly too narrow, by up to 1.8 eV.", "r²SCAN+U+rVV10 can choose the wrong magnetic order, or give one to a crystal that really has none."], "caution": "Some of these results are doubtful; see the notes after them.", "values": {"sites": {"N": {"Vzz_1e21_V_per_m2": -4.65, "asymmetry": 0.47, "Vzz_axis": "at 88° to the line to its nearest atom, an H", "isotope": "14N", "quadrupole_coupling_size_MHz": 2.3, "highest_NQR_line_MHz": 1.99}, "H1": {"Vzz_1e21_V_per_m2": 2.52, "asymmetry": 0.05, "isotope": "2H", "quadrupole_coupling_size_MHz": 0.174, "highest_NQR_line_MHz": 0.132}, "H2": {"Vzz_1e21_V_per_m2": 2.8, "asymmetry": 0.19, "isotope": "2H", "quadrupole_coupling_size_MHz": 0.194, "highest_NQR_line_MHz": 0.154}, "H3": {"Vzz_1e21_V_per_m2": 3.13, "asymmetry": 0.14, "isotope": "2H", "quadrupole_coupling_size_MHz": 0.216, "highest_NQR_line_MHz": 0.17}, "H4": {"Vzz_1e21_V_per_m2": 2.59, "asymmetry": 0.06, "isotope": "2H", "quadrupole_coupling_size_MHz": 0.179, "highest_NQR_line_MHz": 0.137}, "Ni": {"Vzz_1e21_V_per_m2": -1.92, "asymmetry": 0.53, "isotope": "61Ni", "quadrupole_coupling_size_MHz": 7.54, "highest_NQR_line_MHz": 3.94}, "C1": {"Vzz_1e21_V_per_m2": 4.2, "asymmetry": 0.49}, "C2": {"Vzz_1e21_V_per_m2": 4.0, "asymmetry": 0.47}, "O1": {"Vzz_1e21_V_per_m2": -10.6, "asymmetry": 0.77, "isotope": "17O", "quadrupole_coupling_size_MHz": 6.57, "highest_NQR_line_MHz": 1.81}, "O2": {"Vzz_1e21_V_per_m2": -11.0, "asymmetry": 0.66, "isotope": "17O", "quadrupole_coupling_size_MHz": 6.82, "highest_NQR_line_MHz": 1.91}, "O3": {"Vzz_1e21_V_per_m2": -11.6, "asymmetry": 0.82, "isotope": "17O", "quadrupole_coupling_size_MHz": 7.16, "highest_NQR_line_MHz": 1.95}}}, "structure": {"cell": {"a": 7.279, "b": 7.936, "c": 8.267, "beta": 117.42}, "sites": [["N", "4e", 0.3561, 0.0882, 0.7525], ["H", "4e", 0.1018, 0.725, 0.8293], ["H", "4e", 0.2428, 0.1355, 0.6322], ["H", "4e", 0.3222, 0.0521, 0.8542], ["H", "4e", 0.418, 0.6235, 0.8269], ["Ni", "2a", 0, 0, 0], ["C", "4e", 0.0042, 0.2, 0.289], ["C", "4e", 0.4494, 0.584, 0.7148], ["O", "4e", 0.0471, 0.2449, 0.9456], ["O", "4e", 0.0776, 0.0666, 0.2614], ["O", "4e", 0.3054, 0.5373, 0.5659]], "relaxed_in": "r²SCAN+U+rVV10 (U = 2.4 eV on Ni)", "starting_structure": "a measured one from the Crystallography Open Database"}, "ground_state": {"method": "r²SCAN+U+rVV10", "program": "our DFT code", "energy_above_hull_meV_per_atom": 123, "magnetic_order": "antiferromagnetic"}, "notes_on_the_results": {"notes": ["By Löwdin's projections, N's p orbital along the axis of Vzz holds 1.57 electrons, and the two across it 1.31 each on average. These counts move charge from anions to cations, so they compare only between sites with like neighbours, and to about 0.03 electron. In our tests such counts followed large changes of a gradient, but not always those of about 10%.", "Where the asymmetry is near 1, Vzz's sign and axis say little."]}, "run_times": {"this_property": ["Our DFT code, r²SCAN+U+rVV10 single point with electric field gradients (42 atoms, 96 k-points, spin-polarised): 71 s on 16 vCPUs (AMD EPYC).", "Our DFT code, r²SCAN+U+rVV10 single point (42 atoms, 96 k-points, spin-polarised): 92 s on 16 vCPUs (AMD EPYC).", "Together these used 43 vCPU-minutes."]}}